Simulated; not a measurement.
{"series": "elimination from an adsorbed fragment, as the face changes (reaction: SnH₃* + H* → SnH₂* + H₂(g); crystal: Ge; cover of the other sites: H)", "what_changes": "the face", "about": "These values are gathered from the members' own records, and the series may have further members that aren't given here. A pair of members is compared in the methods that have both. The methods disagree on it if two put it in opposite orders, each by more than any stated margin, and it's otherwise too close to tell if one is within that margin. Signs are counted likewise. A percentage is null where the mean size is within the margin. Agreement between methods doesn't show that they're right.", "quantities": [{"quantity": "the barrier from the lowest earlier minimum on the surface to the saddle, in eV", "methods_and_checks": ["Plane-wave PAW DFT on slabs in the DFT code, with no zero-point terms. A learned potential proposed the structures, r²SCAN+rVV10 converged them, and any other method is a single point on those. This sort of step hasn't been checked against measurements. Where 17 of our saddles' energies from the gas were set against experiments, mostly for small molecules on silicon and metals, r²SCAN+rVV10 was off by 0.38 eV on average (70% of their mean size), and too low in 16. On the same structures the error was 0.30 eV (55%) in rev-vdW-DF2, 0.28 eV (51%) in RPBE. RPBE has no dispersion term, so can put a state that dispersion binds, as it does a large adsorbed molecule, far too high. The methods' agreement is therefore also counted without it. A value “on a cluster” is a hybrid's on the slab, corrected to the named method on a cluster that is cut from it, and so isn't independent of that hybrid's."], "members": [{"member": "(001)-2×1, at the two atoms of one dimer (Ge–SnH₃ and Ge–H)", "note": "Its own record lists a doubt.", "r²SCAN+rVV10": 1.64, "CCSD(T) on a cluster": 1.76, "HSE06-D3(BJ)": 1.61, "rev-vdW-DF2": 1.27, "RPBE": 1.32, "ωB97M-V on a cluster": 1.8}, {"member": "(110), at two bonded surface atoms (Ge–SnH₃ and Ge–H)", "r²SCAN+rVV10": 1.48, "CCSD(T) on a cluster": 1.76, "HSE06-D3(BJ)": 1.51, "rev-vdW-DF2": 1.17, "RPBE": 1.26, "ωB97M-V on a cluster": 1.84}], "agreement": {"margin": 0.03, "all methods but CCSD(T) on a cluster and RPBE and ωB97M-V on a cluster": {"on_each_member's_sign": {"agree": 2, "disagree": 0}, "on_each_pair's_order": {"agree": 1, "disagree": 0}}, "all methods": {"on_each_member's_sign": {"agree": 2, "disagree": 0}, "on_each_pair's_order": {"agree": 0, "disagree": 1}}, "HSE06-D3(BJ) against r²SCAN+rVV10": {"on_each_member's_sign": {"agree": 2, "disagree": 0}, "on_each_pair's_order": {"agree": 1, "disagree": 0}, "mean_difference": 0.0, "mean_absolute_difference_as_percent_of_the_mean_size": 1.9, "mean_absolute_difference_in_changes_between_members_as_percent_of_their_mean_size": 37.5}, "rev-vdW-DF2 against r²SCAN+rVV10": {"on_each_member's_sign": {"agree": 2, "disagree": 0}, "on_each_pair's_order": {"agree": 1, "disagree": 0}, "mean_difference": -0.34, "mean_absolute_difference_as_percent_of_the_mean_size": 21.8, "mean_absolute_difference_in_changes_between_members_as_percent_of_their_mean_size": 37.5}, "CCSD(T) on a cluster against r²SCAN+rVV10": {"on_each_member's_sign": {"agree": 2, "disagree": 0}, "on_each_pair's_order": {"agree": 0, "disagree": 0, "too_close_to_tell": 1}, "mean_difference": 0.2, "mean_absolute_difference_as_percent_of_the_mean_size": 12.8, "mean_absolute_difference_in_changes_between_members_as_percent_of_their_mean_size": 100.0}, "RPBE against r²SCAN+rVV10": {"on_each_member's_sign": {"agree": 2, "disagree": 0}, "on_each_pair's_order": {"agree": 1, "disagree": 0}, "mean_difference": -0.27, "mean_absolute_difference_as_percent_of_the_mean_size": 17.3, "mean_absolute_difference_in_changes_between_members_as_percent_of_their_mean_size": 62.5}, "ωB97M-V on a cluster against r²SCAN+rVV10": {"on_each_member's_sign": {"agree": 2, "disagree": 0}, "on_each_pair's_order": {"agree": 0, "disagree": 1}, "mean_difference": 0.26, "mean_absolute_difference_as_percent_of_the_mean_size": 16.7, "mean_absolute_difference_in_changes_between_members_as_percent_of_their_mean_size": 125.0}}}, {"quantity": "the largest rise on the whole way from the reactants to the products, any desorption included, in eV", "methods_and_checks": ["Plane-wave PAW DFT on slabs in the DFT code, with no zero-point terms. A learned potential proposed the structures, r²SCAN+rVV10 converged them, and any other method is a single point on those. This sort of step hasn't been checked against measurements. Where 17 of our saddles' energies from the gas were set against experiments, mostly for small molecules on silicon and metals, r²SCAN+rVV10 was off by 0.38 eV on average (70% of their mean size), and too low in 16. On the same structures the error was 0.30 eV (55%) in rev-vdW-DF2, 0.28 eV (51%) in RPBE. RPBE has no dispersion term, so can put a state that dispersion binds, as it does a large adsorbed molecule, far too high. The methods' agreement is therefore also counted without it. A value “on a cluster” is a hybrid's on the slab, corrected to the named method on a cluster that is cut from it, and so isn't independent of that hybrid's."], "members": [{"member": "(001)-2×1, at the two atoms of one dimer (Ge–SnH₃ and Ge–H)", "note": "Its own record lists a doubt.", "r²SCAN+rVV10": 1.64, "CCSD(T) on a cluster": 1.76, "HSE06-D3(BJ)": 1.61, "rev-vdW-DF2": 1.27, "RPBE": 1.32, "ωB97M-V on a cluster": 1.8}, {"member": "(110), at two bonded surface atoms (Ge–SnH₃ and Ge–H)", "r²SCAN+rVV10": 1.48, "CCSD(T) on a cluster": 1.76, "HSE06-D3(BJ)": 1.51, "rev-vdW-DF2": 1.17, "RPBE": 1.26, "ωB97M-V on a cluster": 1.84}], "agreement": {"margin": 0.03, "all methods but CCSD(T) on a cluster and RPBE and ωB97M-V on a cluster": {"on_each_member's_sign": {"agree": 2, "disagree": 0}, "on_each_pair's_order": {"agree": 1, "disagree": 0}}, "all methods": {"on_each_member's_sign": {"agree": 2, "disagree": 0}, "on_each_pair's_order": {"agree": 0, "disagree": 1}}, "HSE06-D3(BJ) against r²SCAN+rVV10": {"on_each_member's_sign": {"agree": 2, "disagree": 0}, "on_each_pair's_order": {"agree": 1, "disagree": 0}, "mean_difference": 0.0, "mean_absolute_difference_as_percent_of_the_mean_size": 1.9, "mean_absolute_difference_in_changes_between_members_as_percent_of_their_mean_size": 37.5}, "rev-vdW-DF2 against r²SCAN+rVV10": {"on_each_member's_sign": {"agree": 2, "disagree": 0}, "on_each_pair's_order": {"agree": 1, "disagree": 0}, "mean_difference": -0.34, "mean_absolute_difference_as_percent_of_the_mean_size": 21.8, "mean_absolute_difference_in_changes_between_members_as_percent_of_their_mean_size": 37.5}, "CCSD(T) on a cluster against r²SCAN+rVV10": {"on_each_member's_sign": {"agree": 2, "disagree": 0}, "on_each_pair's_order": {"agree": 0, "disagree": 0, "too_close_to_tell": 1}, "mean_difference": 0.2, "mean_absolute_difference_as_percent_of_the_mean_size": 12.8, "mean_absolute_difference_in_changes_between_members_as_percent_of_their_mean_size": 100.0}, "RPBE against r²SCAN+rVV10": {"on_each_member's_sign": {"agree": 2, "disagree": 0}, "on_each_pair's_order": {"agree": 1, "disagree": 0}, "mean_difference": -0.27, "mean_absolute_difference_as_percent_of_the_mean_size": 17.3, "mean_absolute_difference_in_changes_between_members_as_percent_of_their_mean_size": 62.5}, "ωB97M-V on a cluster against r²SCAN+rVV10": {"on_each_member's_sign": {"agree": 2, "disagree": 0}, "on_each_pair's_order": {"agree": 0, "disagree": 1}, "mean_difference": 0.26, "mean_absolute_difference_as_percent_of_the_mean_size": 16.7, "mean_absolute_difference_in_changes_between_members_as_percent_of_their_mean_size": 125.0}}}, {"quantity": "the reaction energy, in eV", "methods_and_checks": ["Plane-wave PAW DFT on slabs in the DFT code, with no zero-point terms. A learned potential proposed the structures, r²SCAN+rVV10 converged them, and any other method is a single point on those. This sort of step hasn't been checked against measurements. Where 17 of our saddles' energies from the gas were set against experiments, mostly for small molecules on silicon and metals, r²SCAN+rVV10 was off by 0.38 eV on average (70% of their mean size), and too low in 16. On the same structures the error was 0.30 eV (55%) in rev-vdW-DF2, 0.28 eV (51%) in RPBE. RPBE has no dispersion term, so can put a state that dispersion binds, as it does a large adsorbed molecule, far too high. The methods' agreement is therefore also counted without it. A value “on a cluster” is a hybrid's on the slab, corrected to the named method on a cluster that is cut from it, and so isn't independent of that hybrid's."], "members": [{"member": "(001)-2×1, at the two atoms of one dimer (Ge–SnH₃ and Ge–H)", "note": "Its own record lists a doubt.", "r²SCAN+rVV10": 0.81, "HSE06-D3(BJ)": 0.9, "rev-vdW-DF2": 0.68, "RPBE": 0.64}, {"member": "(110), at two bonded surface atoms (Ge–SnH₃ and Ge–H)", "r²SCAN+rVV10": 1.22, "CCSD(T) on a cluster": 1.41, "HSE06-D3(BJ)": 1.29, "rev-vdW-DF2": 0.8, "RPBE": 0.78, "ωB97M-V on a cluster": 1.4}], "agreement": {"margin": 0.03, "all methods but RPBE and CCSD(T) on a cluster and ωB97M-V on a cluster": {"on_each_member's_sign": {"agree": 2, "disagree": 0}, "on_each_pair's_order": {"agree": 1, "disagree": 0}}, "all methods": {"on_each_member's_sign": {"agree": 2, "disagree": 0}, "on_each_pair's_order": {"agree": 1, "disagree": 0}}, "HSE06-D3(BJ) against r²SCAN+rVV10": {"on_each_member's_sign": {"agree": 2, "disagree": 0}, "on_each_pair's_order": {"agree": 1, "disagree": 0}, "mean_difference": 0.08, "mean_absolute_difference_as_percent_of_the_mean_size": 7.9, "mean_absolute_difference_in_changes_between_members_as_percent_of_their_mean_size": 4.9}, "rev-vdW-DF2 against r²SCAN+rVV10": {"on_each_member's_sign": {"agree": 2, "disagree": 0}, "on_each_pair's_order": {"agree": 1, "disagree": 0}, "mean_difference": -0.275, "mean_absolute_difference_as_percent_of_the_mean_size": 27.1, "mean_absolute_difference_in_changes_between_members_as_percent_of_their_mean_size": 70.7}, "RPBE against r²SCAN+rVV10": {"on_each_member's_sign": {"agree": 2, "disagree": 0}, "on_each_pair's_order": {"agree": 1, "disagree": 0}, "mean_difference": -0.305, "mean_absolute_difference_as_percent_of_the_mean_size": 30.0, "mean_absolute_difference_in_changes_between_members_as_percent_of_their_mean_size": 65.9}}}]}